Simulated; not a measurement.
{"formula": "Li2Co(CO3)(SO4)", "space_group": "P2_1/m", "property": "orbital make-up of the electronic states", "method": {"name": "r²SCAN+U (U = 2.3 eV on Co), with Löwdin's projections of the states", "program": "our DFT code", "known_error": "In our tests on eleven compounds of Cr to Ni, VASP's U, which acts on other orbitals than our DFT code's, gave the d states 1 to 9 points more of the valence edge, in one made the lowest empty state another band's, and moved the d states' centre up by up to 0.4 eV and the anion's p down by up to 0.6 in the five where those were compared, while another choice of orbitals often changes a share by 10 to 60% of itself."}, "notes": ["Our DFT code projects the states on free atoms' orbitals, made orthogonal by Löwdin's method, and our own script averages over energy, so counts and shares are approximate.", "A shell's centre is the mean energy of the middle 80% of its filled states, over all its element's atoms, and its marks are the means around their 10% and 90% points. Its count includes its share of the bonds, so a formally empty shell has one too.", "What a shell has below the lowest energy that is counted, as in the 2s bands of N, O and F, is left out, so its count can be short.", "Energies are from the valence-band top, and states are counted down to −12 eV. A shell may have gaps between its marks, so its centre is a mean and needn't be a level. Weight in a distant band can pull a mark far out, and the centre too.", "The U lowers the filled states of the shell that it acts on and raises the empty ones, so these figures depend on its size.", "The shares of the highest filled and the lowest empty state are means over any states that are degenerate with them. Those within 0.3 eV can differ, since a flatter band nearby can outweigh that state.", "The rest of the states lies in shells that aren't named, such as most elements' outer s, or in no orbital, as between the atoms. Most metals' empty p shells aren't projected on, so their neighbours' counts and shares take in part of that weight.", "The remaining notes are on the crystal's structure and ground state.", "In our tests on oxides, the gap in r²SCAN with a U missed measured ones by 0.5 eV on average, and was about as often too wide as too narrow.", "r²SCAN+U can choose the wrong magnetic order, or give one to a crystal that really has none."], "caution": "The crystal's structure or ground state is in some doubt; see the notes after the results.", "values": {"filled_shells": {"Co 3d": {"electrons_per_atom": 7.2, "centre_eV": -2.33, "lower_mark_eV": -5.3, "upper_mark_eV": -0.3}, "C 2p": {"electrons_per_atom": 1.4, "centre_eV": -6.16, "lower_mark_eV": -6.8, "upper_mark_eV": -5.4}, "S 3p": {"electrons_per_atom": 1.2, "centre_eV": -7.14, "lower_mark_eV": -8.0, "upper_mark_eV": -4.1}, "O 2p": {"electrons_per_atom": 4.9, "centre_eV": -3.7, "lower_mark_eV": -7.7, "upper_mark_eV": -1.1}}, "shares_within_0.3_eV_of_the_valence_band_top_percent": {"O 2p": 60, "Co 3d": 39, "the rest": 1}, "shares_within_0.3_eV_of_the_conduction_band_bottom_percent": {"Co 3d": 95, "O 2p": 3, "the rest": 2}, "shares_of_the_highest_filled_state_percent": {"O 2p": 83, "Co 3d": 16, "the rest": 1}, "shares_of_the_lowest_empty_state_percent": {"Co 3d": 95, "O 2p": 2, "S 3p": 1, "the rest": 2}}, "structure": {"cell": {"a": 4.877, "b": 6.347, "c": 8.879, "beta": 96.83}, "sites": [["Li", "4f", 0.2107, 0.015, 0.3215], ["Co", "2e", 0.7633, 0.25, 0.148], ["C", "2e", 0.7219, 0.25, 0.4286], ["S", "2e", 0.2454, 0.25, 0.9077], ["O", "2e", 0.1425, 0.25, 0.0565], ["O", "2e", 0.5125, 0.25, 0.3218], ["O", "2e", 0.5518, 0.25, 0.9321], ["O", "2e", 0.6882, 0.25, 0.5676], ["O", "2e", 0.9635, 0.25, 0.3821], ["O", "4f", 0.1463, 0.0641, 0.8164]], "relaxed_in": "r²SCAN+U (U = 2.3 eV on Co)", "starting_structure": "a calculated one from the Materials Project"}, "ground_state": {"method": "r²SCAN+U", "program": "our DFT code", "energy_above_hull_meV_per_atom": 76, "magnetic_order": "antiferromagnetic"}, "notes_on_the_results": {"notes": ["The remaining notes are on the crystal's structure and ground state.", "The electrons with a U may settle in several states, and this is the lowest that a search found in this cell."]}, "run_times": {"this_property": ["Our DFT code, r²SCAN+U single point with density of states (48 atoms, 48 k-points, 448-point k-mesh for the density of states, spin-polarised): 4.3 min on 16 vCPUs (Intel Xeon)."]}}